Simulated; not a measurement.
{"formula": "Sc2SiO5", "space_group": "I4_1/amd", "property": "Seebeck coefficient against doping and temperature", "of": {"carriers": "holes"}, "method": {"name": "Boltzmann equation at a constant relaxation time, on HSE06's bands with spin–orbit coupling, as our own script fitted them to its levels and r²SCAN's", "program": "The DFT code and BoltzTraP2 26.3.1", "known_error": "In our only tests with gaps over 1 eV in r²SCAN, on three oxides and TiCoSb, whose gaps reach 2.2 eV, it fell short of all 14 measured coefficients, typically by a third."}, "notes": ["BoltzTraP2 interpolated the bands from 102 k-points that symmetry leaves distinct, and misses further points near the edges by about 3 meV.", "Each mass is that of one parabolic band with as many holes and the same conductivity or Seebeck coefficient.", "The values without an axis are for grains of all orientations side by side.", "While one sign of carrier conducts, the coefficient depends on how the relaxation time changes with energy, and not on its length. The second set of values has scattering in proportion to the density of states, which in doped crystals missed measurements by more, nearly always falling short, and sometimes had the wrong sign.", "Doping only moves the Fermi level in the static crystal's bands, which is crude at 10²¹ per cm³. Phonon drag and polarons are left out, and whether the crystal can be so doped or so heated isn't calculated.", "The remaining notes are on the crystal's structure and ground state.", "The gap in r²SCAN is typically 20 to 30% too narrow, by our tests."], "caution": "Some of these results are doubtful; see the notes after them.", "structure": {"origin_choice": 2, "cell": {"a": 5.586, "c": 12.716}, "sites": [["Sc", "8c", 0, 0, 0], ["Si", "4b", 0, 0.25, 0.375], ["O", "4a", 0, 0.75, 0.125], ["O", "16h", 0, 0.0025, 0.3062]], "relaxed_in": "r²SCAN", "starting_structure": "a calculated one from the Alexandria database"}, "values": {"net_doping_per_cm3": [1e+18, 1e+19, 1e+20, 1e+21], "seebeck_coefficient_microvolt_per_K": {"300 K": [695, 497, 307, 148], "600 K": [799, 600, 403, 212], "900 K": [843, 645, 447, 251]}, "seebeck_coefficient_with_scattering_by_density_of_states_microvolt_per_K": {"300 K": [584, 386, 196, 65], "600 K": [712, 514, 318, 145], "900 K": [781, 582, 385, 198]}, "seebeck_coefficient_by_axis_microvolt_per_K": {"a": {"300 K": [702, 505, 314, 154], "600 K": [805, 607, 410, 218], "900 K": [848, 649, 451, 255]}, "c": {"300 K": [676, 478, 288, 127], "600 K": [777, 578, 381, 192], "900 K": [826, 628, 430, 236]}}, "conductivity_over_relaxation_time_1e18_per_ohm_m_s": {"300 K": [0.014, 0.14, 1.4, 13], "600 K": [0.011, 0.11, 1.1, 10], "900 K": [0.0089, 0.089, 0.89, 8.4]}, "conductivity_over_relaxation_time_by_axis_1e18_per_ohm_m_s": {"a": {"300 K": [0.016, 0.16, 1.6, 14], "600 K": [0.013, 0.13, 1.3, 12], "900 K": [0.011, 0.11, 1.0, 10]}, "c": {"300 K": [0.012, 0.12, 1.2, 9.4], "600 K": [0.0076, 0.076, 0.75, 6.6], "900 K": [0.0056, 0.056, 0.56, 5.2]}}, "fermi_level_below_the_valence_band_top_eV": {"300 K": [-0.13, -0.07, -0.01, 0.07], "600 K": [-0.35, -0.23, -0.11, 0.03], "900 K": [-0.58, -0.4, -0.22, -0.03]}, "conductivity_mass_in_electron_masses": {"300 K": [2.0, 2.0, 2.0, 2.2], "600 K": [2.6, 2.6, 2.6, 2.8], "900 K": [3.2, 3.2, 3.2, 3.3]}, "seebeck_mass_in_electron_masses": {"300 K": [4.8, 4.8, 5.0, 6.0], "600 K": [5.3, 5.3, 5.3, 5.3], "900 K": [5.0, 5.0, 5.0, 4.9]}, "highest_power_factor_over_relaxation_time_1e10_W_per_m_K2_s": {"300 K": 28, "600 K": 46, "900 K": 53}, "doping_at_that_power_factor_per_cm3": {"300 K": 1e+21, "600 K": 1e+21, "900 K": 1e+21}, "seebeck_coefficient_at_that_power_factor_microvolt_per_K": {"300 K": 148, "600 K": 212, "900 K": 251}, "gap_of_these_bands_eV": 4.52}, "ground_state": {"method": "r²SCAN", "program": "dft", "energy_above_hull_meV_per_atom": 65, "magnetic_order": "none"}, "notes_on_the_results": {"notes": ["The bands are r²SCAN's, corrected by a fit to HSE06's own levels at 36 k-points. Near the edges the fit misses a point that is left out of it by about 4 meV, on average.", "The bands have a gap of 4.52 eV, against a gap of 3.23 eV in r²SCAN with spin–orbit coupling.", "Within 0.3 eV of their top, the valence bands have maxima at the zone-boundary point k = (0, 0, 1) (one valley, shared by 2 bands), at the zone-boundary point k = (0.5, 0, 0.5) (4 valleys, 0.06 eV lower), at Γ (one valley, 0.10 eV lower), at a point near k = (0.33, 0, 0) (4 valleys, 0.17 eV lower) and further off at other points. Here k is in the reciprocal axes of the conventional cell. Valleys with a barrier of under 15 meV between them count as one.", "The highest power factor is sought among the dopings of 10¹⁷ to 10²¹ per cm³ that give the coefficient the carriers' own sign, and leave the Fermi level within 0.5 eV of the gap. At 300, 600 and 900 K it is still rising at one of those limits.", "The remaining notes are on the crystal's structure and ground state.", "Another structure of this formula, one from the Materials Project in space group C2/c, lies 49 meV per atom below the crystal."]}, "run_times": {"this_property": ["r²SCAN+SOC single point with band energies, 4 runs (16 atoms, 75 k-points): from 6 s (bands at 3 k-points) to 42 s (bands at 108 k-points) on 16 vCPUs (Intel Xeon), summing to 65 s.", "Gaussian-process model of a hybrid's correction to the bands, 3 runs: 1 s each on 4 vCPUs (AMD EPYC), summing to 3 s.", "HSE06+SOC single point with band energies, 2 runs (16 atoms, 3×3×3 k-mesh, light settings): 44 s (bands at 12 k-points) and 1.8 min (bands at 18 k-points) on 16 vCPUs (Intel Xeon).", "BoltzTraP2, band interpolation and Boltzmann transport (16 atoms, 11 bands, 102 irreducible k-points): 4 s on 4 vCPUs (AMD EPYC).", "BoltzTraP2, band interpolation and search for valleys (16 atoms, 11 bands, 102 irreducible k-points): 2 s on 4 vCPUs (AMD EPYC).", "Together these used 59 vCPU-minutes."]}}